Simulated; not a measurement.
{"material": "monolayer h-BN on AuIn₂(111)", "family": "monolayer boron nitride on conductors", "design": {"channel": "h-BN", "contact": "AuIn2", "face": null}, "system": "monolayer h-BN on AuIn₂(111)", "channel": "h-BN", "contact": "AuIn₂", "contact_structure": "fluorite", "contact_face": "(111)", "method": "One unstrained sheet on a slab of the contact, relaxed in r²SCAN+rVV10 by our DFT code, with 0.1 eV of Gaussian smearing, from a structure that the learned potential PET-MAD had chosen and relaxed. The free sheet's HSE06 band edges, with spin–orbit shifts from r²SCAN in VASP, are placed by the electrostatic potential at the sheet's innermost atoms. The values are the cells' weighted mean.", "check_against_measurements": {"summary": "Against published spectra on nine clean conductors (graphite, and faces of Cu, Ni, Pt, Ir, Rh and Ru, such as those of Fernandez et al.), the hole barriers were all too low, by 0.49 eV on average. The change from one contact to another was 0.40 eV off (root mean square), against 0.93 for predicting no change, or 0.39 against 0.52 without Ni. Rh counts at the upper of its two bands, and Ru at an upper band that was read by eye from a figure of Brugger et al. (2008). With the value that they state, the change is 1.14 eV off, against 1.44. A tenth measured contact gave no result. The other properties, the metallic compounds and the layered conductors but graphite weren't compared. These figures are from single relaxations, with no second start close to the contact.", "properties": {"hole barrier": {"bar": "missed, with an error in a change of 1.14 eV if Ru counts at its source's own value, against a bar of 0.40 and 1.44 for predicting no change, though the least resolved change rests on the 0.40 eV that its upper band gives", "least_change_taken_as_resolved": "0.4 eV"}}}, "known_limit": "A grown sheet's large moiré, with its tightly and loosely bound regions, isn't represented. Free h-BN's calculated conduction edge lies at Γ and near the vacuum level, so it is probably a diffuse state outside the sheet, which a contact would move. It was shifted rigidly all the same. The barrier to the sheet's own band at K is about 0.5 eV higher. The relaxation finds one minimum, from a learned potential's choice, though the sheet may have both a close one and a distant one.", "limits": "This is an ideal, clean and static contact to an undoped sheet, unlike a metal that is evaporated straight onto one. The free sheet's edges are moved rigidly, which leaves out the contact's screening of the gap and the mixing of their states. Barriers read from transistors can be far lower. Only pure Fe, Co and Ni have spin, and no charge density wave is looked for. The sheet can shift one thin slab's work function by up to about 0.3 eV.", "definitions": "The electron barrier is the sheet's conduction edge less the Fermi level, and the hole barrier the Fermi level less its valence edge. The spacing is between the two facing planes of atoms. The work of separation parts the two without letting either relax.", "free_sheet": {"structure": "honeycomb", "lattice_A": [2.499, 2.499], "ionisation_energy_eV": 6.576, "electron_affinity_eV": 0.955}, "values": {"electron_barrier_eV": 2.675, "hole_barrier_eV": 2.946, "work_function_of_slab_underside_eV": 4.227, "vacuum_level_change_on_adding_sheet_eV": -0.523, "rigid_work_of_separation_J_per_m2": 0.27, "spacing_between_outer_planes_A": 3.368}, "cells": [{"contact_thickness": "9 planes", "contact_strains": [-0.0239, -0.0239], "area_A2": 70.33, "weight": 0.5, "values": {"electron_barrier_eV": 2.699, "hole_barrier_eV": 2.922, "work_function_of_slab_underside_eV": 4.264, "vacuum_level_change_on_adding_sheet_eV": -0.534, "rigid_work_of_separation_J_per_m2": 0.271, "spacing_between_outer_planes_A": 3.361}, "largest_force_eV_per_A": 0.013, "structure_from_learned_potential": {"cell_A": [[-2.499, 8.658, 0.0], [-6.249, -6.494, 0.0], [0.0, 0.0, 27.071]], "symbols": ["B", "N", "B", "N", "B", "N", "B", "N", "B", "N", "B", "N", "B", "N", "B", "N", "B", "N", "B", "N", "B", "N", "B", "N", "B", "N", "In", "In", "In", "In", "Au", "Au", "Au", "Au", "In", "In", "In", "In", "In", "In", "In", "In", "Au", "Au", "Au", "Au", "In", "In", "In", "In", "In", "In", "In", "In", "Au", "Au", "Au", "Au", "In", "In", "In", "In"], "positions_A": [[-8.272, -0.565, 20.047], [-8.272, 0.878, 20.045], [-9.523, 1.598, 20.056], [-9.52, 3.043, 20.04], [-10.77, 3.764, 20.048], [-10.772, 5.205, 20.048], [-7.02, 1.598, 20.049], [-7.02, 3.041, 20.044], [-8.268, 3.765, 20.049], [-8.269, 5.206, 20.055], [-9.52, 5.925, 20.057], [-9.521, 7.37, 20.038], [-5.772, 3.76, 20.047], [-5.772, 5.207, 20.032], [-7.025, 5.93, 20.045], [-7.022, 7.372, 20.039], [-8.27, 8.093, 20.045], [-8.271, 9.535, 20.054], [-3.273, 3.764, 20.048], [-3.271, 5.207, 20.046], [-4.519, 5.929, 20.05], [-4.523, 7.369, 20.055], [-5.771, 8.09, 20.047], [-5.77, 9.534, 20.047], [-7.021, 10.258, 20.071], [-7.022, 11.703, 20.055], [-1.253, 4.335, 16.867], [-4.372, 1.078, 16.864], [-0.002, 0.004, 16.864], [-3.125, -3.252, 16.875], [-2.497, -0.726, 15.959], [-5.621, -3.964, 15.962], [-3.75, 3.606, 15.956], [-6.873, 0.361, 15.952], [-1.875, 1.804, 14.831], [-4.999, -1.443, 14.831], [-3.124, 6.133, 14.831], [-6.249, 2.886, 14.831], [-6.873, 0.361, 13.01], [-3.749, 3.608, 13.01], [-5.624, -3.968, 13.01], [-2.499, -0.722, 13.01], [-1.875, 1.804, 11.939], [-4.999, -1.443, 11.939], [-3.124, 6.133, 11.939], [-6.249, 2.886, 11.939], [-1.25, 4.329, 10.872], [-4.374, 1.082, 10.872], [0.0, 0.0, 10.872], [-3.124, -3.247, 10.872], [-6.249, 2.886, 9.046], [-3.124, 6.133, 9.046], [-4.999, -1.443, 9.046], [-1.875, 1.804, 9.046], [-1.25, 4.329, 7.929], [-4.374, 1.082, 7.929], [0.0, 0.0, 7.929], [-3.124, -3.247, 7.929], [-6.873, 0.361, 7.0], [-3.749, 3.608, 7.0], [-5.624, -3.968, 7.0], [-2.499, -0.722, 7.0]]}, "structure_after_dft": {"cell_A": [[-2.499, 8.658, 0.0], [-6.249, -6.494, 0.0], [0.0, 0.0, 27.071]], "symbols": ["B", "N", "B", "N", "B", "N", "B", "N", "B", "N", "B", "N", "B", "N", "B", "N", "B", "N", "B", "N", "B", "N", "B", "N", "B", "N", "In", "In", "In", "In", "Au", "Au", "Au", "Au", "In", "In", "In", "In", "In", "In", "In", "In", "Au", "Au", "Au", "Au", "In", "In", "In", "In", "In", "In", "In", "In", "Au", "Au", "Au", "Au", "In", "In", "In", "In"], "positions_A": [[-8.269, -0.563, 20.138], [-8.269, 0.88, 20.145], [-9.52, 1.6, 20.142], [-9.518, 3.044, 20.138], [-10.768, 3.766, 20.135], [-10.769, 5.208, 20.139], [-7.019, 1.601, 20.137], [-7.019, 3.044, 20.132], [-8.268, 3.767, 20.135], [-8.269, 5.208, 20.151], [-9.518, 5.929, 20.143], [-9.519, 7.373, 20.144], [-5.769, 3.763, 20.134], [-5.769, 5.209, 20.132], [-7.021, 5.931, 20.134], [-7.019, 7.373, 20.128], [-8.268, 8.095, 20.135], [-8.269, 9.538, 20.148], [-3.271, 3.766, 20.133], [-3.27, 5.209, 20.136], [-4.518, 5.931, 20.137], [-4.52, 7.373, 20.15], [-5.769, 8.094, 20.133], [-5.769, 9.538, 20.14], [-7.019, 10.26, 20.143], [-7.019, 11.702, 20.147], [-1.25, 4.33, 16.779], [-4.373, 1.081, 16.779], [0.0, 0.001, 16.779], [-3.125, -3.247, 16.775], [-2.499, -0.722, 15.793], [-5.624, -3.968, 15.794], [-3.75, 3.607, 15.794], [-6.874, 0.361, 15.789], [-1.875, 1.804, 14.749], [-4.999, -1.443, 14.749], [-3.124, 6.133, 14.749], [-6.249, 2.886, 14.749], [-6.873, 0.361, 12.913], [-3.749, 3.608, 12.913], [-5.624, -3.968, 12.913], [-2.499, -0.722, 12.913], [-1.875, 1.804, 11.874], [-4.999, -1.443, 11.874], [-3.124, 6.133, 11.874], [-6.249, 2.886, 11.874], [-1.25, 4.329, 10.846], [-4.374, 1.082, 10.846], [0.0, 0.0, 10.846], [-3.124, -3.247, 10.846], [-6.249, 2.886, 8.998], [-3.124, 6.133, 8.998], [-4.999, -1.443, 8.998], [-1.875, 1.804, 8.998], [-1.25, 4.329, 7.968], [-4.374, 1.082, 7.968], [0.0, 0.0, 7.968], [-3.124, -3.247, 7.968], [-6.873, 0.361, 6.936], [-3.749, 3.608, 6.936], [-5.624, -3.968, 6.936], [-2.499, -0.722, 6.936]]}}, {"contact_thickness": "12 planes", "contact_strains": [-0.0239, -0.0239], "area_A2": 70.33, "weight": 0.5, "values": {"electron_barrier_eV": 2.651, "hole_barrier_eV": 2.969, "work_function_of_slab_underside_eV": 4.191, "vacuum_level_change_on_adding_sheet_eV": -0.511, "rigid_work_of_separation_J_per_m2": 0.268, "spacing_between_outer_planes_A": 3.374}, "largest_force_eV_per_A": 0.012, "structure_from_learned_potential": {"cell_A": [[-2.499, 8.658, 0.0], [-6.249, -6.494, 0.0], [0.0, 0.0, 31.017]], "symbols": ["B", "N", "B", "N", "B", "N", "B", "N", "B", "N", "B", "N", "B", "N", "B", "N", "B", "N", "B", "N", "B", "N", "B", "N", "B", "N", "In", "In", "In", "In", "Au", "Au", "Au", "Au", "In", "In", "In", "In", "In", "In", "In", "In", "Au", "Au", "Au", "Au", "In", "In", "In", "In", "In", "In", "In", "In", "Au", "Au", "Au", "Au", "In", "In", "In", "In", "In", "In", "In", "In", "Au", "Au", "Au", "Au", "In", "In", "In", "In"], "positions_A": [[-5.811, -4.884, 23.992], [-5.812, -3.443, 23.998], [-7.063, -2.724, 24.001], [-7.063, -1.279, 23.981], [-8.313, -0.556, 23.99], [-8.313, 0.887, 23.988], [-4.567, -2.719, 23.988], [-4.564, -1.278, 23.982], [-5.813, -0.556, 23.988], [-5.813, 0.886, 23.998], [-7.062, 1.607, 23.993], [-7.062, 3.05, 23.989], [-3.314, -0.559, 23.99], [-3.312, 0.885, 23.992], [-4.563, 1.609, 24.017], [-4.564, 3.054, 24.0], [-5.813, 3.769, 23.992], [-5.814, 5.216, 23.976], [-0.817, -0.557, 23.999], [-0.814, 0.888, 23.985], [-2.064, 1.608, 23.993], [-2.066, 3.05, 23.994], [-3.315, 3.773, 23.993], [-3.312, 5.216, 23.989], [-4.56, 5.938, 23.994], [-4.564, 7.378, 23.998], [-1.254, 4.336, 20.813], [-4.371, 1.078, 20.809], [-0.002, 0.003, 20.81], [-3.126, -3.252, 20.82], [-2.497, -0.727, 19.906], [-5.622, -3.964, 19.91], [-3.75, 3.606, 19.902], [-6.872, 0.361, 19.899], [-1.875, 1.804, 18.778], [-4.999, -1.443, 18.778], [-3.124, 6.133, 18.778], [-6.249, 2.886, 18.778], [-6.873, 0.361, 16.948], [-3.749, 3.608, 16.948], [-5.624, -3.968, 16.948], [-2.499, -0.722, 16.948], [-1.875, 1.804, 15.889], [-4.999, -1.443, 15.889], [-3.124, 6.133, 15.889], [-6.249, 2.886, 15.889], [-1.25, 4.329, 14.826], [-4.374, 1.082, 14.826], [0.0, 0.0, 14.826], [-3.124, -3.247, 14.826], [-6.249, 2.886, 13.007], [-3.124, 6.133, 13.007], [-4.999, -1.443, 13.007], [-1.875, 1.804, 13.007], [-1.25, 4.329, 11.945], [-4.374, 1.082, 11.945], [0.0, 0.0, 11.945], [-3.124, -3.247, 11.945], [-6.873, 0.361, 10.88], [-3.749, 3.608, 10.88], [-5.624, -3.968, 10.88], [-2.499, -0.722, 10.88], [-3.124, -3.247, 9.05], [0.0, 0.0, 9.05], [-4.374, 1.082, 9.05], [-1.25, 4.329, 9.05], [-6.873, 0.361, 7.927], [-3.749, 3.608, 7.927], [-5.624, -3.968, 7.927], [-2.499, -0.722, 7.927], [-6.249, 2.886, 7.0], [-3.124, 6.133, 7.0], [-4.999, -1.443, 7.0], [-1.875, 1.804, 7.0]]}, "structure_after_dft": {"cell_A": [[-2.499, 8.658, 0.0], [-6.249, -6.494, 0.0], [0.0, 0.0, 31.017]], "symbols": ["B", "N", "B", "N", "B", "N", "B", "N", "B", "N", "B", "N", "B", "N", "B", "N", "B", "N", "B", "N", "B", "N", "B", "N", "B", "N", "In", "In", "In", "In", "Au", "Au", "Au", "Au", "In", "In", "In", "In", "In", "In", "In", "In", "Au", "Au", "Au", "Au", "In", "In", "In", "In", "In", "In", "In", "In", "Au", "Au", "Au", "Au", "In", "In", "In", "In", "In", "In", "In", "In", "Au", "Au", "Au", "Au", "In", "In", "In", "In"], "positions_A": [[-5.81, -4.883, 24.141], [-5.811, -3.441, 24.157], [-7.06, -2.721, 24.149], [-7.061, -1.277, 24.151], [-8.311, -0.555, 24.144], [-8.31, 0.888, 24.151], [-4.563, -2.719, 24.141], [-4.561, -1.276, 24.134], [-5.811, -0.555, 24.142], [-5.811, 0.888, 24.155], [-7.06, 1.609, 24.144], [-7.06, 3.052, 24.139], [-3.311, -0.556, 24.14], [-3.311, 0.888, 24.148], [-4.562, 1.61, 24.151], [-4.561, 3.053, 24.153], [-5.811, 3.772, 24.142], [-5.811, 5.217, 24.142], [-0.813, -0.556, 24.148], [-0.812, 0.888, 24.145], [-2.062, 1.61, 24.142], [-2.062, 3.052, 24.145], [-3.312, 3.774, 24.139], [-3.311, 5.217, 24.141], [-4.559, 5.94, 24.144], [-4.561, 7.381, 24.156], [-1.25, 4.328, 20.772], [-4.374, 1.082, 20.772], [-0.0, 0.0, 20.774], [-3.125, -3.247, 20.767], [-2.499, -0.721, 19.736], [-5.624, -3.968, 19.737], [-3.75, 3.607, 19.736], [-6.874, 0.36, 19.735], [-1.875, 1.804, 18.644], [-4.999, -1.443, 18.644], [-3.124, 6.133, 18.644], [-6.249, 2.886, 18.644], [-6.873, 0.361, 16.845], [-3.749, 3.608, 16.845], [-5.624, -3.968, 16.845], [-2.499, -0.722, 16.845], [-1.875, 1.804, 15.778], [-4.999, -1.443, 15.778], [-3.124, 6.133, 15.778], [-6.249, 2.886, 15.778], [-1.25, 4.329, 14.759], [-4.374, 1.082, 14.759], [0.0, 0.0, 14.759], [-3.124, -3.247, 14.759], [-6.249, 2.886, 12.907], [-3.124, 6.133, 12.907], [-4.999, -1.443, 12.907], [-1.875, 1.804, 12.907], [-1.25, 4.329, 11.884], [-4.374, 1.082, 11.884], [0.0, 0.0, 11.884], [-3.124, -3.247, 11.884], [-6.873, 0.361, 10.824], [-3.749, 3.608, 10.824], [-5.624, -3.968, 10.824], [-2.499, -0.722, 10.824], [-3.124, -3.247, 9.018], [0.0, 0.0, 9.018], [-4.374, 1.082, 9.018], [-1.25, 4.329, 9.018], [-6.873, 0.361, 7.937], [-3.749, 3.608, 7.937], [-5.624, -3.968, 7.937], [-2.499, -0.722, 7.937], [-6.249, 2.886, 6.858], [-3.124, 6.133, 6.858], [-4.999, -1.443, 6.858], [-1.875, 1.804, 6.858]]}}], "run_times": ["starting structure from the learned potential PET-MAD, 2 runs (62 to 74 atoms): 23 to 40 s each on 16 vCPUs (AMD EPYC, Intel Xeon).", "r²SCAN+rVV10 relaxation in our DFT code, 2 runs (62 to 74 atoms): 284 to 584 s each on 16 vCPUs (AMD EPYC).", "r²SCAN+rVV10 single point in our DFT code (62 atoms): 109 s on 16 vCPUs (AMD EPYC).", "r²SCAN+rVV10 single points on the whole and its two parts in our DFT code, 2 runs (62 to 74 atoms): 130 to 158 s each on 16 vCPUs (AMD EPYC, Intel Xeon).", "r²SCAN+rVV10 single point in our DFT code (74 atoms): 153 s on 60 vCPUs (Intel Xeon)."]}